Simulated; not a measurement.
{"material": "Ni(111) on YF₃(001) (β-YF₃ structure)", "family": "metal films on oxides and halides", "design": {"metal": "Ni(111)", "substrate": "YF3(001)"}, "interface": "Ni(111) on YF₃(001) (β-YF₃ structure)", "metal_structure": "fcc", "model": "A clean film on a clean face, at 0 K. It is strained to a common cell with at least six of its atoms to a layer, and never to a smaller one or a multiple of that, even where the two lattices match, so it usually meets the face at many different sites. The work of adhesion is the work to part them, or twice the metal's surface energy if that is less. The contact angle follows from it by the Young–Dupré equation.", "method": "r²SCAN+rVV10 with PAW at 450 eV, in the DFT code. The learned potential PET-MAD searched for the face's reconstruction and the film's placing, and DFT relaxed the lowest that it found, with the ceramic's lower half held and the film's outer layers rigid. There is no dipole correction. Each material's crystal and surface energy, and an insulator's band edges, were calculated once beforehand, and aren't among this design's timed runs.", "check_against_measurements": {"summary": "The work of adhesion was compared with published wetting, mostly read at second hand (Harding 1970, Ogino 1973, Li 1992, Gladkikh 2015, and others). Nearly all is of liquid drops, whose works were divided by 0.78, the median ratio of the liquids' measured tensions to the calculated surface energies. On 46 pairs, changes were 0.73 J/m² off, against 0.84 for predicting none, but changes of substrate alone were no better than predicting none, and Fe, Co and Ni on silica came out about 1 J/m² too low. So the least change is supported only for a change of metal. A single contact angle, fitted to all pairs, does better, at 0.60. Pairs that reacted in the laboratory were left out, though some are allowed here, such as Ti on MgO. The angle was not scored, and the height and the barrier are unchecked. Three pairs that were found later, on Y₂O₃ and BaTiO₃, were missed by 0.4 to 0.6 J/m², and leave those figures nearly as they are. Only 16 of the listed crystals were compared, so the rest are unchecked, as are films of Sb, Bi and compounds.", "properties": {"work of adhesion": {"bar": "missed, with an error in a change of 0.73 J/m² where at most 0.45 was allowed, and 73% of signs right where 80% were needed", "least_change_taken_as_resolved": "0.8 J/m²"}}, "failed": {"a work of adhesion's change between two substrates": "an error in a change of 0.68 J/m², against a bar of 0.45 and 0.60 for predicting no change"}}, "warnings": ["The pair was screened for reactions by a potential with no spin, which can miss this metal's."], "work_of_adhesion_J_per_m2": 0.79, "work_to_part_J_per_m2": 0.79, "work_to_part_before_sides_relax_J_per_m2": 1.14, "work_to_part_by_PET_MAD_J_per_m2": 0.6, "given_back_as_sides_relax_J_per_m2": {"film": 0.08, "ceramic": 0.27}, "contact_angle_degrees": 133, "metal_surface_energy_J_per_m2": 2.47, "ceramic_surface_energy_mean_of_both_faces_J_per_m2": 1.05, "first_layer_above_highest_ceramic_atom_angstrom": 2.07, "first_layer_to_nearest_ceramic_atom": {"Ni–F": {"least_angstrom": 2.06, "mean_angstrom": 2.71, "film_atoms": 17, "film_atoms_near_the_least": 6, "near_means_within_angstrom": 0.35}, "Ni–Y": {"least_angstrom": 2.76, "mean_angstrom": 3.42, "film_atoms": 17, "film_atoms_near_the_least": 3, "near_means_within_angstrom": 0.35}}, "in_the_top_angstrom_of_a_cell_of_the_bare_face": "3 F and 1 Y", "area_angstrom2": 87.0, "film_principal_strains": [0.012, -0.0276], "angle_as_laid_between_film_shortest_in_plane_bond_and_face_shortest_repeat_degrees": 19.7, "k_mesh": [4, 2, 1], "electron_barrier_with_HSE06_edges_eV": 4.34, "ceramic_HSE06_gap_on_its_mesh_eV": 10.32, "barrier_range_over_the_middle_atoms_eV": 1.05, "barrier_definition": "The bulk's HSE06 conduction edge, lined up on the electrostatic potential at the slab's middle atoms, less the slab's r²SCAN+rVV10 Fermi level. The range is the span of those atoms' line-ups. That span is between single sites of a thin, relaxed slab, and isn't the mean's error. In 173 test designs the innermost atoms alone moved the mean by at most about 0.25 eV.", "bulk_HSE06_and_r2SCAN_edges_seconds_on_16_CPUs": 31, "crystals": ["YF₃ is indexed in Pnma, with a = 6.364 Å, b = 6.838 Å, c = 4.347 Å, as DFT relaxed it. It started from the Crystallography Open Database's entry 4124705, which PET-MAD relaxed first."], "structure_relaxed_by_PET_MAD": {"cell_angstrom": [[6.364, 0.0, 0.0], [0.0, 13.677, 0.0], [0.0, 0.0, 27.203]], "elements": ["F", "F", "F", "F", "F", "F", "Y", "Y", "Y", "Y", "F", "F", "F", "F", "F", "F", "F", "F", "F", "F", "F", "F", "Y", "Y", "Y", "Y", "F", "F", "F", "F", "F", "F", "F", "F", "F", "F", "F", "F", "Y", "Y", "Y", "Y", "F", "F", "F", "F", "F", "F", "F", "F", "F", "F", "F", "F", "Y", "Y", "Y", "Y", "F", "F", "F", "F", "F", "F", "Ni", "Ni", "Ni", "Ni", "Ni", "Ni", "Ni", "Ni", "Ni", "Ni", "Ni", "Ni", "Ni", "Ni", "Ni", "Ni", "Ni", "Ni", "Ni", "Ni", "Ni", "Ni", "Ni", "Ni", "Ni", "Ni", "Ni", "Ni", "Ni", "Ni", "Ni", "Ni", "Ni", "Ni", "Ni", "Ni", "Ni", "Ni", "Ni", "Ni", "Ni", "Ni", "Ni", "Ni", "Ni", "Ni", "Ni", "Ni", "Ni", "Ni", "Ni", "Ni", "Ni", "Ni", "Ni", "Ni", "Ni", "Ni", "Ni", "Ni", "Ni", "Ni", "Ni", "Ni", "Ni", "Ni", "Ni", "Ni"], "positions_angstrom": [[2.521, 3.184, 5.501], [2.521, 10.023, 5.501], [2.522, 0.232, 5.5], [2.522, 7.071, 5.5], [0.271, 5.128, 6.167], [0.271, 11.967, 6.167], [3.981, 1.709, 6.3], [3.981, 8.547, 6.3], [2.376, 5.128, 6.665], [2.376, 11.966, 6.665], [6.081, 1.709, 6.825], [6.081, 8.548, 6.825], [4.338, 3.858, 6.897], [4.338, 10.697, 6.897], [4.338, 6.398, 6.897], [4.338, 13.237, 6.897], [1.156, 3.779, 8.04], [1.156, 10.618, 8.04], [1.156, 6.478, 8.039], [1.156, 13.316, 8.039], [3.018, 1.71, 8.199], [3.018, 8.548, 8.199], [5.627, 5.129, 8.245], [5.627, 11.967, 8.245], [0.832, 1.71, 8.853], [0.832, 8.548, 8.853], [3.321, 5.129, 8.955], [3.321, 11.967, 8.955], [5.308, 2.987, 9.094], [5.308, 9.826, 9.094], [5.308, 0.432, 9.094], [5.308, 7.271, 9.094], [2.154, 2.99, 10.274], [2.18, 9.824, 10.264], [2.169, 0.435, 10.26], [2.164, 7.276, 10.283], [0.225, 5.149, 10.424], [0.234, 11.971, 10.425], [4.035, 1.722, 10.565], [4.053, 8.543, 10.548], [2.42, 5.12, 11.039], [2.447, 11.974, 10.994], [6.244, 1.691, 11.14], [6.267, 8.575, 11.132], [4.314, 3.858, 11.348], [4.314, 10.692, 11.381], [4.295, 6.409, 11.379], [4.289, 13.245, 11.375], [1.175, 3.88, 12.54], [1.34, 10.74, 12.528], [1.253, 6.374, 12.552], [1.271, 13.235, 12.544], [2.997, 1.738, 12.533], [3.103, 8.546, 12.541], [5.608, 5.153, 12.736], [5.696, 11.988, 12.666], [0.91, 1.721, 13.112], [1.013, 8.552, 13.067], [3.546, 5.037, 13.557], [3.788, 11.905, 13.713], [5.463, 3.048, 13.608], [5.692, 9.956, 13.647], [5.479, 0.372, 13.587], [5.566, 7.284, 13.581], [7.037, 1.372, 15.858], [11.159, 0.558, 15.627], [8.84, -0.202, 15.744], [7.403, 3.793, 15.74], [11.522, 2.982, 15.624], [9.249, 2.181, 15.703], [7.73, 6.188, 15.727], [5.526, 5.369, 15.815], [9.629, 4.626, 15.54], [8.077, 8.592, 15.799], [5.831, 7.734, 15.678], [9.937, 7.026, 15.769], [8.425, 11.005, 15.736], [6.188, 10.187, 15.64], [10.286, 9.393, 15.764], [6.628, 12.619, 15.762], [10.662, 11.828, 15.637], [8.394, 1.046, 17.749], [6.113, 0.233, 17.735], [10.248, -0.569, 17.68], [8.755, 3.455, 17.678], [6.488, 2.676, 17.731], [10.636, 1.833, 17.652], [9.112, 5.841, 17.692], [6.868, 5.061, 17.742], [10.969, 4.236, 17.679], [9.469, 8.279, 17.748], [7.22, 7.465, 17.727], [11.338, 6.669, 17.736], [9.839, 10.698, 17.713], [7.576, 9.91, 17.708], [5.356, 9.068, 17.687], [7.984, 12.311, 17.728], [5.712, 11.488, 17.665], [9.732, 0.725, 19.702], [7.486, -0.079, 19.702], [5.24, -0.884, 19.702], [10.107, 3.139, 19.702], [7.86, 2.334, 19.702], [5.614, 1.53, 19.702], [10.481, 5.552, 19.702], [8.235, 4.748, 19.702], [5.989, 3.943, 19.702], [10.856, 7.966, 19.702], [8.609, 7.162, 19.702], [6.363, 6.357, 19.702], [11.23, 10.38, 19.702], [8.984, 9.575, 19.702], [6.737, 8.77, 19.702], [9.358, 11.989, 19.702], [7.112, 11.184, 19.702], [6.987, 1.262, 21.703], [11.105, 0.457, 21.703], [8.859, -0.347, 21.703], [7.361, 3.675, 21.703], [11.48, 2.871, 21.703], [9.233, 2.066, 21.703], [7.736, 6.089, 21.703], [5.49, 5.284, 21.703], [9.608, 4.48, 21.703], [8.11, 8.502, 21.703], [5.864, 7.698, 21.703], [9.982, 6.893, 21.703], [8.484, 10.916, 21.703], [6.238, 10.111, 21.703], [10.356, 9.307, 21.703], [6.613, 12.525, 21.703], [10.731, 11.72, 21.703]]}, "structure_relaxed_by_DFT": {"cell_angstrom": [[6.364, 0.0, 0.0], [0.0, 13.677, 0.0], [0.0, 0.0, 27.203]], "elements": ["F", "F", "F", "F", "F", "F", "Y", "Y", "Y", "Y", "F", "F", "F", "F", "F", "F", "F", "F", "F", "F", "F", "F", "Y", "Y", "Y", "Y", "F", "F", "F", "F", "F", "F", "F", "F", "F", "F", "F", "F", "Y", "Y", "Y", "Y", "F", "F", "F", "F", "F", "F", "F", "F", "F", "F", "F", "F", "Y", "Y", "Y", "Y", "F", "F", "F", "F", "F", "F", "Ni", "Ni", "Ni", "Ni", "Ni", "Ni", "Ni", "Ni", "Ni", "Ni", "Ni", "Ni", "Ni", "Ni", "Ni", "Ni", "Ni", "Ni", "Ni", "Ni", "Ni", "Ni", "Ni", "Ni", "Ni", "Ni", "Ni", "Ni", "Ni", "Ni", "Ni", "Ni", "Ni", "Ni", "Ni", "Ni", "Ni", "Ni", "Ni", "Ni", "Ni", "Ni", "Ni", "Ni", "Ni", "Ni", "Ni", "Ni", "Ni", "Ni", "Ni", "Ni", "Ni", "Ni", "Ni", "Ni", "Ni", "Ni", "Ni", "Ni", "Ni", "Ni", "Ni", "Ni", "Ni", "Ni", "Ni", "Ni"], "positions_angstrom": [[2.521, 3.184, 5.501], [2.521, 10.023, 5.501], [2.522, 0.232, 5.5], [2.522, 7.071, 5.5], [0.271, 5.128, 6.167], [0.271, 11.967, 6.167], [3.981, 1.709, 6.3], [3.981, 8.547, 6.3], [2.376, 5.128, 6.665], [2.376, 11.966, 6.665], [6.081, 1.709, 6.825], [6.081, 8.548, 6.825], [4.338, 3.858, 6.897], [4.338, 10.697, 6.897], [4.338, 6.398, 6.897], [4.338, 13.237, 6.897], [1.156, 3.779, 8.04], [1.156, 10.618, 8.04], [1.156, 6.478, 8.039], [1.156, 13.316, 8.039], [3.018, 1.71, 8.199], [3.018, 8.548, 8.199], [5.627, 5.129, 8.245], [5.627, 11.967, 8.245], [0.832, 1.71, 8.853], [0.832, 8.548, 8.853], [3.321, 5.129, 8.955], [3.321, 11.967, 8.955], [5.308, 2.987, 9.094], [5.308, 9.826, 9.094], [5.308, 0.432, 9.094], [5.308, 7.271, 9.094], [2.156, 2.994, 10.256], [2.179, 9.828, 10.247], [2.169, 0.432, 10.241], [2.165, 7.276, 10.273], [0.241, 5.152, 10.384], [0.244, 11.97, 10.394], [4.033, 1.725, 10.552], [4.052, 8.545, 10.532], [2.435, 5.119, 11.066], [2.462, 11.976, 11.008], [6.247, 1.686, 11.104], [6.27, 8.577, 11.106], [4.334, 3.859, 11.286], [4.323, 10.691, 11.336], [4.315, 6.422, 11.339], [4.294, 13.246, 11.332], [1.138, 3.874, 12.493], [1.332, 10.738, 12.496], [1.214, 6.382, 12.515], [1.263, 13.238, 12.508], [2.976, 1.744, 12.493], [3.103, 8.55, 12.506], [5.59, 5.152, 12.707], [5.693, 11.986, 12.63], [0.893, 1.721, 13.094], [1.022, 8.555, 13.054], [3.471, 5.04, 13.38], [3.763, 11.894, 13.612], [5.417, 3.032, 13.524], [5.674, 9.952, 13.583], [5.447, 0.376, 13.508], [5.541, 7.304, 13.559], [7.022, 1.348, 15.821], [11.137, 0.53, 15.582], [8.826, -0.241, 15.721], [7.376, 3.769, 15.729], [11.498, 2.954, 15.566], [9.23, 2.15, 15.698], [7.709, 6.153, 15.708], [5.497, 5.34, 15.793], [9.607, 4.583, 15.471], [8.066, 8.565, 15.768], [5.818, 7.71, 15.631], [9.925, 6.976, 15.73], [8.422, 10.981, 15.703], [6.173, 10.172, 15.6], [10.277, 9.36, 15.723], [6.603, 12.598, 15.747], [10.654, 11.803, 15.604], [8.368, 1.035, 17.733], [6.093, 0.234, 17.714], [10.225, -0.57, 17.653], [8.73, 3.451, 17.662], [6.464, 2.657, 17.706], [10.607, 1.834, 17.629], [9.091, 5.838, 17.671], [6.846, 5.052, 17.726], [10.954, 4.237, 17.654], [9.46, 8.268, 17.719], [7.198, 7.464, 17.692], [11.324, 6.661, 17.707], [9.835, 10.69, 17.684], [7.568, 9.895, 17.68], [5.339, 9.07, 17.659], [7.969, 12.297, 17.71], [5.707, 11.496, 17.646], [9.709, 0.734, 19.693], [7.463, -0.071, 19.693], [5.217, -0.875, 19.693], [10.084, 3.147, 19.693], [7.837, 2.343, 19.693], [5.591, 1.538, 19.693], [10.458, 5.561, 19.693], [8.212, 4.756, 19.693], [5.966, 3.952, 19.693], [10.832, 7.974, 19.693], [8.586, 7.17, 19.693], [6.34, 6.365, 19.693], [11.207, 10.388, 19.693], [8.96, 9.583, 19.693], [6.714, 8.779, 19.693], [9.335, 11.997, 19.693], [7.089, 11.192, 19.693], [6.964, 1.27, 21.694], [11.082, 0.466, 21.694], [8.836, -0.339, 21.694], [7.338, 3.684, 21.694], [11.456, 2.879, 21.694], [9.21, 2.075, 21.694], [7.713, 6.097, 21.694], [5.466, 5.293, 21.694], [9.584, 4.488, 21.694], [8.087, 8.511, 21.694], [5.841, 7.706, 21.694], [9.959, 6.902, 21.694], [8.461, 10.924, 21.694], [6.215, 10.12, 21.694], [10.333, 9.315, 21.694], [6.59, 12.533, 21.694], [10.708, 11.729, 21.694]]}, "run_times": ["search of a film's placings with PET-MAD (132 atoms): 209 s on 16 vCPUs (AMD EPYC).", "r²SCAN+rVV10 relaxation of a slab (132 atoms): 561 s on 60 vCPUs (AMD EPYC).", "r²SCAN+rVV10 relaxation of a slab, 4 runs (64 to 68 atoms): 47 to 631 s each on 16 vCPUs (AMD EPYC, Intel Xeon).", "r²SCAN+rVV10 levels of a slab (132 atoms): 176 s on 60 vCPUs (Intel Xeon)."]}